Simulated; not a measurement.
{"formula": "ScIr2Ga7", "space_group": "I4/mmm", "property": "relaxed structure and formation energy", "method": {"name": "r²SCAN", "program": "dft", "known_error": "On alloys and other crystals with few anions or none in our tests, it missed measured formation enthalpies by 0.05 eV per atom and volumes by 1.5% on average. Its competing phases and elements may have used any of our builds. Put on one zero, their energies agreed within 0.13 meV per atom in nine of ten, but about one magnetic run in fifty ended in another state."}, "notes": ["A learned potential took the relaxation's first steps, and DFT finished it. No distortion of lower symmetry was looked for, except any that an order of spins or orbitals brings, so the crystal may be unstable against one.", "The values with spin–orbit coupling rest on a further run, with no atom moved. All the others leave it out.", "The hull is built from a list of measured and predicted phases of these elements, in the same method. Most of those were relaxed by a learned potential and then loosely by DFT, which in a few left the potential's cell as it was.", "In our tests the cohesive energies of 22 transition metals missed by 0.4 eV per atom on average, and a compound carries its elements' errors in proportion.", "The states at the Fermi level are averaged over about 0.1 eV.", "A label such as Ga1 counts that element's sites, in the structure's order.", "The formation energy is relative to hcp Sc (ferromagnetic in r²SCAN, unlike the real metal; the moments lower that metal by about 40 meV per Sc atom), fcc Ir and α-Ga.", "Our list of phases has no other structure of this formula, so none was compared."], "structure": {"cell": {"a": 4.153, "c": 19.749}, "sites": [["Sc", "2a", 0, 0, 0], ["Ir", "4e", 0, 0, 0.1696], ["Ga", "2b", 0, 0, 0.5], ["Ga", "4d", 0, 0.5, 0.25], ["Ga", "8g", 0, 0.5, 0.1023]], "relaxed_in": "r²SCAN", "before_relaxation": {"source": "a calculated one, made by putting other elements into a structure from the Materials Project or the Crystallography Open Database and relaxing it with the learned potential PET-OMat", "space_group": "I4/mmm", "cell": {"a": 4.238, "c": 19.615}, "sites": [["Sc", "2a", 0, 0, 0], ["Ir", "4e", 0, 0, 0.1705], ["Ga", "2b", 0, 0, 0.5], ["Ga", "4d", 0, 0.5, 0.25], ["Ga", "8g", 0, 0.5, 0.1022]]}}, "values": {"formation_energy_eV_per_atom": -0.502, "energy_above_hull_meV_per_atom": 49, "cohesive_energy_eV_per_atom": 4.32, "band_gap_eV": 0.0, "states_at_fermi_level_per_eV_per_atom": 0.44, "unenhanced_sommerfeld_coefficient_mJ_per_K2_per_mol_of_atoms": 1.04, "density_g_per_cm3": 8.94, "volume_Å3_per_atom": 17.03, "magnetic_order": "none", "formation_energy_with_spin_orbit_eV_per_atom": -0.498, "band_gap_with_spin_orbit_eV": 0.0, "states_at_fermi_level_with_spin_orbit_per_eV_per_atom": 0.43, "dimensions_of_bonding": 3, "is_polar": false, "nearest_neighbours_Å": {"Ir–Ga": 2.47, "Ga–Ga": 2.9, "Sc–Ga": 2.9}, "neighbours": {"Sc": "12 Ga (8 at 2.90 and 4 at 2.94 Å) and 2 Ir at 3.35 Å", "Ir": "8 Ga (4 at 2.47 and 4 at 2.61 Å) and 1 Sc at 3.35 Å", "Ga1": "8 Ga at 2.90 Å and 4 Sc at 2.94 Å [cuboctahedron]", "Ga2": "4 Ir at 2.61 Å and 6 Ga (2 at 2.92 and 4 at 2.94 Å)", "Ga3": "2 Ir at 2.47 Å (115° apart), 2 Sc at 2.90 Å and 7 Ga (2 at 2.90, 1 at 2.92 and 4 at 2.94 Å)"}, "lowest_mixture_of_other_formulas": [{"formula": "Sc2Ir3Ga9", "space_group": "Cmcm", "share_of_atoms": 0.7, "formation_energy_eV_per_atom": -0.663, "structure_is_by_analogy": true}, {"formula": "Ir3Ga16", "space_group": "Ccce", "share_of_atoms": 0.19, "formation_energy_eV_per_atom": -0.278, "structure_is_by_analogy": true}, {"formula": "Ir2Ga9", "space_group": "Pc", "share_of_atoms": 0.11, "formation_energy_eV_per_atom": -0.312, "structure_is_from": "the Materials Project"}], "energy_above_that_mixture_meV_per_atom": 49}, "notes_on_the_results": {"notes": ["No lower state came from starting with parallel spins."]}, "run_times": {"relaxation_and_ground_state": ["The learned potential PET-MAD, first guess at the structure, which DFT may not use (10 atoms): 14 s on 4 vCPUs (AMD EPYC).", "r²SCAN single point, 5 runs (10 atoms): from 8 s (243 k-points, light settings) to 17 s (576 k-points) on 4 vCPUs (AMD EPYC), summing to 63 s.", "r²SCAN relaxation, 2 runs (10 atoms): 6 s (576 k-points, 4 steps) and 9 s (243 k-points, 5 steps) on 16 vCPUs (AMD EPYC).", "r²SCAN single point with band energies (10 atoms, 256 k-points, bands at 157 k-points): 11 s on 16 vCPUs (AMD EPYC).", "r²SCAN single point with density of states (10 atoms, 147 k-points, 1,176-point k-mesh for the density of states): 18 s on 4 vCPUs (AMD EPYC).", "r²SCAN+SOC single point with density of states (10 atoms, 147 k-points, 1,176-point k-mesh for the density of states): 21 s on 16 vCPUs (AMD EPYC).", "Together these used 19 vCPU-minutes."]}}